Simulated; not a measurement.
{"formula": "Ag3(SO4)F", "space_group": "P-43m", "property": "second-order optical susceptibility", "method": {"name": "r²SCAN perturbation theory to third order, for the electrons at low frequency with the ions held", "program": "The DFT code, with our own scripts for the figures over directions", "known_error": "In our tests on CdTe, ZnGeP₂, GaAs and ZnO, whose gaps in r²SCAN are under 1.5 eV, the largest entries were 1.2, 1.2, 1.35 and 3.2 times those measured with infrared light (ZnO's by Zu et al., arXiv:2304.14532), and a smaller entry was far rougher."}, "notes": ["The response has local fields but no excitons, and keeps r²SCAN's own gap, which is about 1.3 eV on its k-mesh, though a mesh can miss the band edges.", "d is half of χ⁽²⁾, in Voigt's notation with x, y and z along a, b and c. Symmetry, and Kleinman's at low frequency, gives the entries that aren't listed, and all change sign in the inverted crystal.", "A powder's d is Kurtz and Perry's root mean square over orientations, which ignores phase matching. The largest d is a size, without its sign.", "Miller's ratio is the powder's d over the cube of the mean linear susceptibility.", "A direction in square brackets is a lattice vector's.", "The remaining notes are on the crystal's structure and ground state.", "r²SCAN puts Cu's and Ag's filled d levels too high, so such a compound's gap is typically 0.8 to 1.5 eV too narrow, and can close."], "structure": {"cell": {"a": 4.995}, "sites": [["Ag", "3c", 0, 0.5, 0.5], ["S", "1a", 0, 0, 0], ["O", "4e", 0.1717, 0.1717, 0.1717], ["F", "1b", 0.5, 0.5, 0.5]], "relaxed_in": "r²SCAN", "starting_structure": "a calculated one, made by putting other elements into a structure from the Materials Project or the Crystallography Open Database and relaxing it with the learned potential PET-OMat"}, "values": {"powder_d_pm_per_V": 0.39, "largest_d_with_pump_and_harmonic_polarised_alike_pm_per_V": 0.53, "light_polarised_for_that_d": "along [111]", "d_pm_per_V": {"d14": 0.46}, "refractive_index": 1.851, "miller_ratio_pm_per_V": 0.027}, "ground_state": {"method": "r²SCAN", "program": "dft", "energy_above_hull_meV_per_atom": 7, "magnetic_order": "none"}, "run_times": {"this_property": ["r²SCAN DFPT Raman tensors and χ⁽²⁾ with their ground state (9 atoms, 5×5×5 k-mesh, further k-points of its own for the field's response): 29 s on 16 vCPUs (AMD EPYC)."]}}